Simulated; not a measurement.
{"formula": "CoF3", "space_group": "P4/mbm", "property": "Bader charges", "method": {"name": "r²SCAN+U (U = 2.3 eV on Co), with Bader's analysis of the density", "program": "our DFT code", "known_error": "In our tests on over 100 crystals, our DFT code's and VASP's mean charges of an element differed by 0.01 e in the median, and by about 0.3 e at most, in perchlorates, where our DFT code's match a calculation with all the electrons."}, "notes": ["A Bader charge is not an oxidation state: in a salt it's usually smaller, and in an alloy it also counts how the atoms share the space.", "Our own script averages the atoms' charges, and gives any maximum of the density on a bond between two like atoms of a non-metal or metalloid to those atoms.", "The remaining notes are on the crystal's structure and ground state.", "In our tests on five chlorides and bromides, the gap in r²SCAN with a U was up to 1.5 eV too narrow. We have tested no fluoride, whose gap may be several eV too narrow.", "r²SCAN+U can choose the wrong magnetic order, or give one to a crystal that really has none."], "values": {"mean_charges_e": {"Co": 2.05, "F": -0.68}, "mean_basin_volumes_Å3": {"Co": 7.1, "F": 14.7}}, "structure": {"cell": {"a": 5.371, "c": 3.83}, "sites": [["Co", "2c", 0, 0.5, 0.5], ["F", "2d", 0, 0.5, 0], ["F", "4h", 0.2424, 0.7424, 0.5]], "relaxed_in": "r²SCAN+U (U = 2.3 eV on Co)", "starting_structure": "a calculated one from the Materials Project"}, "ground_state": {"method": "r²SCAN+U", "program": "our DFT code", "energy_above_hull_meV_per_atom": 18, "magnetic_order": "antiferromagnetic"}, "notes_on_the_results": {"notes": ["The basins leave out 7% of the cell, where the density is under 0.001 electrons per bohr³.", "The remaining notes are on the crystal's structure and ground state.", "The crystal lies 18 meV per atom above another structure of this formula, in space group C2/c."]}, "run_times": {"this_property": ["Our DFT code, r²SCAN+U single point with Bader charges (16 atoms, 245 k-points, spin-polarised): 12 s on 16 vCPUs (AMD EPYC)."]}}